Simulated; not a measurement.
{"formula": "Nb4BTe5", "space_group": "C2/m", "property": "plasma frequency and Fermi velocity", "method": {"name": "r²SCAN", "program": "The DFT code and BoltzTraP2 26.3.1", "known_error": "In our tests on 28 metals, its plasma frequencies missed the measured ones by 13% in the median and were mostly too high, most of all in the magnets Fe and FeSn, at 1.7 and 2.6 times the measured."}, "notes": ["BoltzTraP2 interpolated the bands from 14418 irreducible k-points. The sums over the Fermi surface are at 300 K, without spin–orbit coupling. The plasma frequency is Drude's, unscreened. All electrons are taken to have one mean free path λ, which isn't calculated. Correlations that make electrons heavier are left out."], "structure": {"cell": {"a": 16.912, "b": 3.592, "c": 7.815, "beta": 103.06}, "sites": [["Nb", "4i", 0.1336, 0, 0.0688], ["Nb", "4i", 0.4963, 0, 0.1898], ["B", "2a", 0, 0, 0], ["Te", "2c", 0, 0, 0.5], ["Te", "4i", 0.327, 0, 0.1732], ["Te", "4i", 0.3402, 0, 0.6541]], "relaxed_in": "r²SCAN", "starting_structure": "a calculated one from the Alexandria database"}, "values": {"plasma_frequency_eV": 2.18, "rms_fermi_velocity_1e5_m_per_s": 3.85, "resistivity_times_mean_free_path_1e-16_ohm_m2": 42.5, "lowest_plasma_frequency_eV": 0.98, "highest_plasma_frequency_eV": 3.38, "resistivity_times_mean_free_path_along_best_axis_1e-16_ohm_m2": 19.1, "resistivity_times_mean_free_path_along_worst_axis_1e-16_ohm_m2": 167}, "ground_state": {"method": "r²SCAN", "program": "dft", "energy_above_hull_meV_per_atom": 42, "magnetic_order": "none"}, "notes_on_the_results": {"notes": ["The plasma frequency is 3.38 eV along b, 1.39 at 4° from the normal to the ab plane and 0.98 at 4° from a, with a root mean square of 2.18. On their own k-mesh, these sums have 0.28 states per eV and atom at the Fermi level.", "The resistivity times λ is 19.1 × 10⁻¹⁶ Ω m² along b, 81.1 at 4° from the normal to the ab plane and 167 at 4° from a, with a harmonic mean of 42.5."]}, "run_times": {"this_property": ["r²SCAN single point with band energies, 23 runs (10 atoms, 225 k-points): from 12 s (bands at 112 k-points) to 49 s (bands at 1,602 k-points) on 16 vCPUs (AMD EPYC), summing to 13 min.", "BoltzTraP2, band interpolation and Boltzmann transport, 4 runs (10 atoms, 6 bands): from 3 s (112 irreducible k-points) to 17 s (2,018 irreducible k-points) on 4 vCPUs (AMD EPYC), summing to 27 s.", "BoltzTraP2, band interpolation and Boltzmann transport, 2 runs (10 atoms, 6 bands): 72 s (5,811 irreducible k-points) and 11 min (14,418 irreducible k-points) on 32 vCPUs.", "Together these used 10 vCPU-hours."]}}